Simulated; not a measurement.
{"what": "The least recoil energy that knocks SiF off a surface, as in sputtering and in the ion step of plasma atomic layer etching", "surface": "Si(110), with one H on each top Si atom, then modified (H replaced by F: 9 in the cell, or 7.2 per nm²)", "kick": "It's given to the group SiF, led by its Si, along the outward normal. All its atoms get the same velocity, whereas a real collision usually hits one. Of a recoil of the Si alone, only 60% would be the motion of the group as a whole, so its threshold could be quite different.", "series": "Other records change the material, its ending, the modifier, its coverage, the kicked atoms or the angle.", "method": "Born–Oppenheimer molecular dynamics in plane-wave PAW DFT, with r²SCAN in VASP, a cutoff of 400 eV and no dipole correction. It has a shifted 2×2 mesh, Gaussian smearing of 0.08 eV, whose free energy it follows, and the PAW files F, H and Si.", "search": "The kicked atoms are given one common velocity, and the rest start still, at 0 K. Velocity Verlet moves them on VASP's forces, with no thermostat and a time step that keeps each move under about 0.1 Å. As bonds stretch, the electrons are solved again from spin-polarised starts, and a lower state is taken. A trial near the threshold then goes back to about where that state became the lower. The energy that it still gains is added to the outward motion of the kicked atoms and their ligands. A trial ends once the leading atom has turned back, or has come clear, with whatever it carries, by 2.5 Å more than the covalent radii's sum and at least 4 Å, or by 0.8 Å less once it's over the whole slab and pulled by under 0.2 eV/Å. One that does neither in 1.6 ps or 700 steps, or that nears the slab's next image, counts as not leaving. One that is clear counts as leaving if it has energy to spare. That is its kinetic energy along the normal, less the binding that remains and the numerical drift of the total energy, of which a hot molecule, or one with atoms that weren't kicked, is charged only its rise's share. The binding comes from the slab and the fragment calculated apart, each neutral and as it stands. Kicks are tried until one that takes it off and one that doesn't lie within 6%. That assumes that a stronger kick never does less, which can fail where the atom runs into others or can take them with it. Where that seemed likely, a weaker kick was tried too.", "limits": "This is one site and one direction, and counts only the first flight. What leaves is taken to be neutral, and the electrons stay in their lowest state that was found. Their total spin is free to change, which a real flight may be too quick for, and would then cost more. There are no vibrations, which would spread the threshold, and no spin–orbit coupling, which would lower it for a heavy open-shell atom. It isn't the ion energy at which sputtering begins, since an ion passes on only part of its energy, and that has to be turned outwards.", "check_against_measurements": "Three thresholds in r²SCAN were checked against electron-beam damage. A threshold's largest part is the energy to free an atom, which was checked by 24 elements' cohesive energies, without zero-point or spin–orbit terms. In r²SCAN those are a mean of 0.36 eV (6%) off, and the differences between elements 0.51 eV (25%), of which 94% have the right sign. The three thresholds meet the marks that were set beforehand, but those differences miss theirs, of 20%, so a comparison between elemental solids is rough. Si's own cohesive energy is 4.67 eV, 0.2% over its sublimation enthalpy at 298 K (CODATA, 1989). Its bonds to other elements weren't checked.", "slab": "F₉H₁₅Si₆₀, over 125 Å². The slab was cut from the bulk crystal, with 5 atomic layers and an H-capped back. The lowest layer and its H are held. The modified layer is the lowest, in r²SCAN+rVV10 in our DFT code, of those that learned potentials proposed after 11,607 trial structures. A plasma leaves a layer that is less ordered, and often thicker. Its lattice is r²SCAN+rVV10's, from our DFT code. Its free atoms were relaxed in r²SCAN in VASP, to a largest force of 0.03 eV/Å.", "threshold_in_r²SCAN": {"eV": 8.64, "between_eV": [8.411, 8.874], "found": "as the middle of those two kicks, to within 2.7%", "the_Si_leaves_just_above_it_as": "SiF", "ratio_to_the_frozen_removal_energy": 1.34, "note": "After a kick of 8.411 eV, SiF turns back, with any bonds to the slab stretched far or broken. It then still has 0.6 eV of sideways motion, and wasn't followed further, so it might bounce off, and a kick under this threshold remove it in the end."}, "the_kicked_atoms": {"about": "In r²SCAN, before the kick. Bonds are judged by distance, up to 1.25 times the covalent radii's sum, but none is counted between a compound's cations, and only one for an H on a non-metal. Bader's charges scatter by about 0.1 e between like atoms, and divide a bond between the host's own atoms unreliably.", "kicked_mass_Da": 47.1, "depth_of_the_Si_under_the_highest_atom_Å": 1.33, "bonds_to_the_rest_Å": {"Si–Si": [2.34, 2.35, 2.37]}, "bonds_within_the_group_Å": {"Si–F": [1.61]}, "Bader_charges_e": {"the_kicked_Si": 0.81, "the_whole_group": -0.03, "mean_of_the_atoms_that_hold_it": {"Si": 0.54}}, "the_slab's_gap_on_these_k_points_eV": 2.02}, "frozen_removal_energy": {"about": "The energy to take the kicked atoms far away with every atom frozen, theirs and the slab's, as single points on the r²SCAN structure. The slab and the free atoms are each neutral, and each the lowest that a few starting spins led to. The other methods start from r²SCAN's electronic states, and only rVV10 has long-range dispersion. Nothing relaxes, so it's more than a desorption energy.", "eV": {"r²SCAN": 6.47, "r²SCAN+rVV10": 6.67, "PBEsol": 6.39, "RPBE": 5.64, "HSE06": 6.48}, "the_methods": "agree that it costs energy", "spread_eV": 1.03, "spread_%_of_r²SCAN's": 15.9, "moments_in_r²SCAN_μB": {"free SiF": 1, "the slab that is left": 1.0}}, "trials_in_r²SCAN": [{"kick_eV": 8.411, "outcome": "the Si turned back, while still moving fast sideways", "after_fs": 175, "steps_calculated": 129, "highest_rise_of_the_group's_centre_Å": 3.11, "gained_by_changes_of_spin_state_eV": 0.04, "drift_of_the_total_energy_%_of_the_kick": 2.0}, {"kick_eV": 8.874, "outcome": "SiF leaves", "after_fs": 169, "steps_calculated": 115, "highest_rise_of_the_group's_centre_Å": 4.16, "kinetic_energy_along_the_normal_eV": 0.31, "binding_that_remains_eV": 0.14, "spare_eV": 0.11, "gained_by_changes_of_spin_state_eV": 0.05, "drift_of_the_total_energy_%_of_the_kick": 1.8}, {"kick_eV": 9.362, "outcome": "SiF leaves", "after_fs": 136, "steps_calculated": 91, "highest_rise_of_the_group's_centre_Å": 4.3, "kinetic_energy_along_the_normal_eV": 0.86, "binding_that_remains_eV": 0.15, "spare_eV": 0.64, "gained_by_changes_of_spin_state_eV": 0.03, "drift_of_the_total_energy_%_of_the_kick": 1.4}], "the_slowest_flight_that_left": {"about": "In r²SCAN, after the kick of 8.874 eV. The rise, the kinetic energy and the pull are along the normal, for the centre of mass of the kicked atoms with any ligands that hung on them, less any that have broken away. Their moment is that within the PAW spheres, which hold only part of it.", "columns": ["fs", "rise_Å", "kinetic_energy_eV", "the_cell's_potential_energy_eV", "pull_back_eV_per_Å", "moment_μB"], "rows": [[8.79, 0.52, 7.97, 0.89, 3.0, 0.0], [17.79, 1.01, 6.24, 2.39, 3.87, 0.0], [29.79, 1.56, 4.15, 4.11, 3.53, 0.0], [41.79, 2.0, 2.79, 5.18, 2.5, 0.0], [59.79, 2.54, 1.6, 6.36, 1.99, 0.0], [82.29, 3.02, 0.78, 7.14, 1.35, 0.01], [115.29, 3.51, 0.41, 7.34, 0.41, 0.17], [155.79, 4.0, 0.33, 6.9, 0.08, 0.29]], "hardest_pull_eV_per_Å": 3.96, "at_a_rise_of_Å": 1.08, "as_SiF_comes_clear": {"angle_from_the_normal_deg": 51, "kinetic_energy_of_its_sideways_motion_eV": 0.47, "kinetic_energy_of_its_rotation_and_vibration_eV": 0.03, "kinetic_energy_of_the_slab_eV": 1.53, "largest_move_of_an_atom_of_the_slab_Å": 1.36}}, "tests_of_the_method": {"The frozen removal energy in r²SCAN on a Γ-centred 3×3 mesh": {"eV": 6.47, "difference_eV": -0.01, "difference_%": -0.1}}, "structure": {"about": "In Å, with atoms counted from 0.", "cell": [[11.531, 0.0, 0.0], [0.0, 10.872, 0.0], [0.0, 0.0, 24.2]], "symbols": ["Si", "Si", "Si", "Si", "Si", "Si", "Si", "Si", "Si", "Si", "Si", "Si", "H", "H", "H", "H", "H", "H", "H", "H", "H", "H", "H", "H", "Si", "Si", "Si", "Si", "Si", "Si", "Si", "Si", "Si", "Si", "Si", "Si", "Si", "Si", "Si", "Si", "Si", "Si", "Si", "Si", "Si", "Si", "Si", "Si", "Si", "Si", "Si", "Si", "Si", "Si", "Si", "Si", "Si", "Si", "Si", "Si", "Si", "Si", "Si", "Si", "Si", "Si", "Si", "Si", "Si", "Si", "Si", "Si", "H", "F", "F", "F", "F", "F", "F", "F", "H", "H", "F", "F"], "positions": [[9.609, 4.077, 3.214], [9.609, 9.513, 3.214], [1.922, 4.077, 3.214], [1.922, 9.513, 3.214], [5.766, 4.077, 3.214], [5.766, 9.513, 3.214], [7.687, 0.0, 3.214], [7.687, 5.436, 3.214], [0.0, 0.0, 3.214], [0.0, 5.436, 3.214], [3.844, 0.0, 3.214], [3.844, 5.436, 3.214], [9.609, 3.203, 2.0], [9.609, 8.639, 2.0], [1.922, 3.203, 2.0], [1.922, 8.639, 2.0], [5.766, 3.203, 2.0], [5.766, 8.639, 2.0], [7.687, 0.874, 2.0], [7.687, 6.31, 2.0], [0.0, 0.874, 2.0], [0.0, 6.31, 2.0], [3.844, 0.874, 2.0], [3.844, 6.31, 2.0], [0.001, 6.791, 5.127], [0.002, 1.356, 5.128], [3.844, 6.79, 5.131], [3.844, 1.356, 5.128], [7.688, 6.792, 5.125], [7.688, 1.357, 5.127], [9.61, 2.714, 5.126], [9.61, 8.149, 5.125], [1.925, 2.716, 5.13], [1.924, 8.149, 5.127], [5.765, 2.716, 5.129], [5.765, 8.15, 5.127], [1.924, 9.512, 7.047], [1.924, 4.073, 7.056], [5.765, 9.513, 7.046], [5.763, 4.075, 7.054], [9.61, 9.508, 7.045], [9.61, 4.068, 7.048], [0.001, 5.427, 7.041], [0.001, -0.007, 7.043], [3.842, 5.439, 7.058], [3.843, -0.001, 7.048], [7.688, 5.425, 7.037], [7.688, -0.007, 7.042], [3.842, 1.364, 8.969], [3.844, 6.8, 8.982], [7.685, 1.349, 8.963], [7.69, 6.788, 8.949], [-0.001, 1.352, 8.963], [0.003, 6.797, 8.951], [1.924, 8.168, 8.976], [1.914, 2.725, 8.988], [5.772, 8.159, 8.971], [5.771, 2.725, 8.988], [9.609, 8.149, 8.958], [9.606, 2.711, 8.967], [5.762, 4.119, 10.898], [5.784, 9.538, 10.891], [9.605, 4.056, 10.897], [9.614, 9.477, 10.899], [1.909, 4.118, 10.898], [1.912, 9.548, 10.898], [3.856, 10.869, 10.889], [3.836, 5.453, 10.913], [7.727, 10.858, 10.881], [7.708, 5.429, 10.864], [-0.031, 10.862, 10.881], [-0.032, 5.433, 10.862], [9.612, 3.194, 12.108], [3.893, 11.81, 12.201], [7.799, 11.837, 12.168], [1.891, 8.604, 12.211], [7.763, 6.419, 12.144], [5.775, 3.207, 12.23], [5.759, 8.603, 12.211], [-0.096, 11.835, 12.172], [9.611, 8.608, 12.106], [3.842, 6.331, 12.113], [1.875, 3.203, 12.229], [-0.085, 6.414, 12.148]], "held_atoms": [0, 1, 2, 3, 4, 5, 6, 7, 8, 9, 10, 11, 12, 13, 14, 15, 16, 17, 18, 19, 20, 21, 22, 23], "kicked_atoms": [60, 77], "direction_of_the_kick": [0, 0, 1], "moves_of_over_0.2_Å_by_the_end_of_the_trial_at_8.874_eV": {"Si 38": [0.0, -0.1, 0.19], "Si 51": [0.07, -0.02, 0.22], "Si 57": [-0.15, 0.15, 0.07], "Si 60": [-0.26, 1.58, 4.13], "Si 64": [-0.07, -0.14, 0.13], "Si 67": [0.15, -0.48, -0.29], "Si 69": [0.15, -0.01, 0.4], "H 72": [0.22, -0.15, 0.09], "F 76": [0.31, -0.26, 0.55], "F 77": [0.34, 2.08, 4.2], "F 79": [-0.06, -0.18, 0.1], "H 81": [0.83, -1.06, -0.19], "F 82": [-0.23, -0.19, 0.09]}}, "run_times": ["r²SCAN relaxation in VASP (84 atoms): 563 s on 32 vCPUs (Intel Xeon).", "single point in VASP (r²SCAN), 6 runs (82 to 84 atoms): 56 to 634 s each on 32 vCPUs (AMD EPYC, Intel Xeon).", "single points of a free atom or molecule in VASP, in several spin states (r²SCAN), 3 runs (2 atoms): 35 to 55 s each on 16 vCPUs (AMD EPYC, Intel Xeon).", "a leg of a r²SCAN trajectory in VASP, 8 runs (84 atoms): 1,119 to 4,849 s each on 32 vCPUs (AMD EPYC, Intel Xeon).", "single points in VASP (r²SCAN, r²SCAN+rVV10, PBEsol, RPBE), 2 runs (82 to 84 atoms): 146 to 480 s each on 32 vCPUs (AMD EPYC, Intel Xeon).", "single points of a free atom or molecule in VASP, in several spin states (r²SCAN, r²SCAN+rVV10, PBEsol, RPBE) (2 atoms): 58 s on 16 vCPUs (AMD EPYC).", "r²SCAN single point in VASP, with Bader's charges by critic2 (84 atoms): 74 s on 32 vCPUs (AMD EPYC).", "single points in VASP (r²SCAN, HSE06), 2 runs (82 to 84 atoms): 1,400 to 2,269 s each on 32 vCPUs (AMD EPYC).", "single points of a free atom or molecule in VASP, in several spin states (r²SCAN, HSE06) (2 atoms): 53 s on 16 vCPUs (AMD EPYC)."]}